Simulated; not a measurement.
{"formula": "La4RhGe", "space_group": "P2_1/m", "property": "relaxed structure and formation energy", "method": {"name": "r²SCAN", "program": "dft", "known_error": "On alloys and other crystals with few anions or none in our tests, it missed measured formation enthalpies by 0.05 eV per atom and volumes by 1.5% on average. Its competing phases and elements may have used any of our builds. Put on one zero, their energies agreed within 0.13 meV per atom in nine of ten, but about one magnetic run in fifty ended in another state."}, "notes": ["A learned potential took the relaxation's first steps, and DFT finished it. No distortion of lower symmetry was looked for, except any that an order of spins or orbitals brings, so the crystal may be unstable against one.", "In our tests the cohesive energies of 22 transition metals missed by 0.4 eV per atom on average, and a compound carries its elements' errors in proportion.", "The states at the Fermi level are averaged over about 0.1 eV.", "A label such as La1 counts that element's sites, in the structure's order.", "The formation energy is relative to double hcp La, fcc Rh and diamond Ge.", "Our list of phases has no other structure of this formula, so none was compared."], "values": {"formation_energy_eV_per_atom": -0.629, "energy_above_hull_meV_per_atom": 78, "cohesive_energy_eV_per_atom": 4.8, "band_gap_eV": 0.0, "states_at_fermi_level_per_eV_per_atom": 0.87, "unenhanced_sommerfeld_coefficient_mJ_per_K2_per_mol_of_atoms": 2.04, "density_g_per_cm3": 6.56, "volume_Å3_per_atom": 30.82, "magnetic_order": "antiferromagnetic", "kind_of_order_is_decided_in_this_method": true, "net_moment_μB_per_formula_unit": 0.0, "dimensions_of_bonding": 3, "is_polar": false, "nearest_neighbours_Å": {"La–Rh": 2.84, "La–Ge": 3.14}, "neighbours": {"La1": "1 Rh at 2.84 Å, 1 Ge at 3.15 Å (Rh–La–Ge 140°) and 9 La at 3.80 to 4.05 Å [2 more Rh at 3.82 Å]", "La2": "1 Rh at 2.88 Å, 4 Ge (1 at 3.15, 2 at 3.75 and 1 at 3.86 Å) and 4 La (2 at 3.76 and 2 at 3.89 Å)", "La3": "2 Rh at 2.84 and 3.07 Å, 2 Ge at 3.14 and 3.16 Å and 8 La at 3.54 to 3.95 Å", "Rh": "6 La (3 at 2.84, 1 at 2.88 and 2 at 3.07 Å) [trigonal prism]", "Ge": "9 La (6 at 3.14 to 3.16 and 3 at 3.75 to 3.86 Å)"}, "lowest_mixture_of_other_formulas": [{"formula": "La5RhGe2", "space_group": "Pnma", "share_of_atoms": 0.667, "formation_energy_eV_per_atom": -0.822, "structure_is_by_analogy": true}, {"formula": "La7Rh3", "space_group": "P6_3mc", "share_of_atoms": 0.278, "formation_energy_eV_per_atom": -0.572, "structure_is_from": "the Materials Project"}, {"formula": "La", "share_of_atoms": 0.056}], "energy_above_that_mixture_meV_per_atom": 78}, "structure": {"cell": {"a": 6.542, "b": 7.093, "c": 7.977, "beta": 92.19}, "sites": [["La", "2e", 0.0917, 0.25, 0.0886], ["La", "2e", 0.8707, 0.25, 0.6068], ["La", "4f", 0.4121, 0.5004, 0.7689], ["Rh", "2e", 0.694, 0.25, 0.9326], ["Ge", "2e", 0.3053, 0.25, 0.4499]], "relaxed_in": "r²SCAN", "before_relaxation": {"source": "a calculated one from the Alexandria database", "space_group": "P2_1/m", "cell": {"a": 6.424, "b": 7.022, "c": 8.091, "beta": 91.56}, "sites": [["La", "2e", 0.1014, 0.25, 0.0982], ["La", "2e", 0.8614, 0.25, 0.6015], ["La", "4f", 0.4046, 0.5033, 0.7699], ["Rh", "2e", 0.6996, 0.25, 0.9305], ["Ge", "2e", 0.3092, 0.25, 0.4545]]}}, "notes_on_the_results": {"notes": ["The hull is built from a list of measured and predicted phases of these elements, in the same method. Most of those were relaxed by a learned potential and then loosely by DFT, which in a few left the potential's cell as it was. Unlike the crystal, the competing phases and elements weren't searched for opposed orders of spins that no one atom holds, which could lower some of them.", "Each spin is spread over several atoms or lies between them. The spin density's absolute value adds up to 1.48 μB per formula unit, and the moments within atomic spheres, without their signs, to 0.23. The state that counts as parallel spins has a net moment of 0.82 μB per formula unit, though part of that state's own spin density is opposed, so that its absolute value adds up to 1.32. DFT often gives a metal weak moments that the real one lacks, so this one's may not be real."]}, "run_times": {"relaxation_and_ground_state": ["The learned potential PET-MAD, first guess at the structure, which DFT may not use (12 atoms): 10 s on 4 vCPUs (AMD EPYC).", "r²SCAN single point, 2 runs (12 atoms): 35 s (96 k-points, light settings) and 72 s (36 k-points, spin-polarised) on 4 vCPUs (Intel Xeon).", "r²SCAN single point, 12 runs (12 atoms): from 23 s (252 k-points) to 2.6 min (96 k-points, spin-polarised, light settings) on 16 vCPUs (Intel Xeon), summing to 13 min.", "r²SCAN relaxation, 2 runs (12 atoms, 120 k-points): 32 s (6 steps) and 2.6 min (spin-polarised, 7 steps) on 16 vCPUs (Intel Xeon).", "r²SCAN single point, 22 runs (spin-polarised): from 84 s (24 atoms, 24 k-points, light settings) to 7.9 min (24 atoms, 3×3×3 k-mesh, light settings) on 4 vCPUs (Intel Xeon), summing to 79 min.", "r²SCAN single point, 4 runs (12 atoms, spin-polarised): from 3.5 min (252 k-points) to 7.1 min (560 k-points) on 16 vCPUs (Intel Xeon), summing to 18 min.", "r²SCAN relaxation (12 atoms, 120 k-points, spin-polarised, 7 steps): 4.0 min on 16 vCPUs (Intel Xeon).", "r²SCAN single point with band energies (12 atoms, 252 k-points, bands at 192 k-points, spin-polarised): 4.4 min on 16 vCPUs (Intel Xeon).", "Together these used 17 vCPU-hours."]}}